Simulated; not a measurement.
{"material": "HfO2 with Y on 6.25% of the cation sites and compensating vacancies on 1.56% of the O sites, as a (001) film at +1% biaxial strain", "wanted": "its permittivity, stiffness and piezoelectric constants", "series": ["Fluorite oxides with 2 Y on cation sites and 1 anion vacancy, in a cell of 32 formula units, as a (001) film at +1% strain: the host changes", "HfO2 with 2 X on cation sites and 1 anion vacancy, in a cell of 32 formula units, as a (001) film at +1% strain: the element X changes", "HfO2 with 2 Y on cation sites and 1 anion vacancy, in a cell of 32 formula units, as a (001) film: the strain changes"], "method": "Plane-wave PAW DFT in our DFT code, at 0 K, in a neutral periodic cell of 32 formula units, Hf30Y2O63, with a smooth cutoff centred at 570 eV (510 in HSE06). Structures were searched with the learned potential PET-MAD, and relaxed on the forces of r²SCAN+rVV10. The cations are in one fixed quasi-random arrangement. Vacancies and guest anions are on the lowest sites that a search of each stress-free phase found. The search for the tetragonal phase leans against forms in which Hf and Zr lose their eighth bond, so such a form can lie lower. The film is a bulk cell with no surfaces, whose plane is held at this strain from the same composition's stress-free polar phase (positive is tensile). It can stretch and shear out of that plane. The other phases are clamped to that plane, each in the lowest of the orientations that fit it best. One that wasn't found may last in an orientation that fits less well. Values in r²SCAN, PBEsol and LDA are each relaxed again in that functional, on its own lattice. Gaps are between the last filled and the first empty level on four k-points that include Γ, after a search for lower electronic states, and HSE06's are on the r²SCAN+rVV10 structures. Optical permittivities and Born charges are by perturbation theory, on k-points that our DFT code refines. The ions' harmonic response, the stiffness and the Berry phases are by finite differences on the k-point (¼, ¼, ¼).", "definitions": "Permittivities are relative and at fixed strain, stiffnesses are at fixed field, and piezoelectric constants are the proper ones. All are those of one domain, with no part from moving walls, hopping defects or a change of phase. Axes 1, 2 and 3 are x, y and z, which lie along or near each cell's a, b and c. In the polar phase a is the long axis, and c points along the polarisation as counted from the fluorite structure. The tetragonal phase has a cell like the fluorite's, and its fourfold axis is that of its largest shift, which is usually a. d33f is along the normal of the film, with the plane across it clamped. A mean is a third of the trace. Stiffnesses are the slopes of the stress in the strained state, and C13 is that of σ3. The effective polar frequency is that at which one vibration with all the Born charges' strength would give the ions' part of the permittivity. The shifts are means along axis 3, for a field or a strain along it, and linearity is tested only there. Coordinations are Hoppe's effective ones.", "known_errors": ["Mean errors of r²SCAN+rVV10 against measurements at room temperature, with marks that were set beforehand: monoclinic and polar fluorites' static permittivity, 17% on 4 values (mark 25%); bulk yttria-stabilised zirconia's static permittivity, 21% on 4 values (mark 20%) and 44% on 1 change with doping, which misses; doped tetragonal and cubic films' static permittivity, 41% on 6 values (mark 25%), which misses; yttria-stabilised zirconia's optical permittivity, 9% on 1 value (mark 10%).", "For HfO2 and its alloys alone, the sizes were off by these amounts: static permittivity −31 to +145% (8 values).", "For ZrO2 and its alloys alone, the sizes were off by these amounts: static permittivity −11 to +27% (6 values); optical permittivity +9% (1 value).", "Laboratories differ by up to about half on these permittivities. Stiffnesses, piezoelectric constants, strained films and uncompensated vacancies weren't checked against measurements.", "Against denser k-meshes, in one or two doped cells, the semilocal permittivities, stiffnesses and e33 moved by 0.2% at most, and the shears' e by under 2%, but the one k-point splits tetragonal HfO2's two equal principal values by up to 6%.", "In 16 polar cells VASP, along our DFT code's patterns of shifts, differed on average by 2.9% in the ions' part of ε33, 3.7% in e33 and 0.6% in C33.", "In 3 doped hafnias, the standard deviation between two or three quasi-random arrangements was 0 to 2% in the monoclinic phase's mean static permittivity, 1 to 5% in the polar one's, 18 to 39% in the tetragonal one's and 7 to 43% in e33.", "In 5 doped zirconias, the standard deviation between two or three quasi-random arrangements was 0 to 1% in the monoclinic phase's mean static permittivity, 1 to 10% in the polar one's, 2 to 7% in the tetragonal one's and 3 to 32% in e33."], "doubts": ["Some of these results are doubtful; see the notes after them."], "phases": {"polar orthorhombic (Pca2₁)": {"mean_static_permittivity": {"r²SCAN+rVV10": 22.0, "r²SCAN": 22.8, "PBEsol": 23.4, "LDA": 22.0}, "static_permittivity_normal_to_the_film": {"r²SCAN+rVV10": 22.8, "r²SCAN": 23.7, "PBEsol": 23.8, "LDA": 22.2}, "static_permittivity_11_22_33": {"r²SCAN+rVV10": [19.4, 23.8, 22.8], "r²SCAN": [19.8, 24.9, 23.7], "PBEsol": [20.6, 25.7, 23.8], "LDA": [19.6, 24.2, 22.2]}, "mean_optical_permittivity": {"r²SCAN+rVV10": 4.66, "r²SCAN": 4.63, "PBEsol": 5.06, "LDA": 5.08}, "e33_C_per_m2": {"r²SCAN+rVV10": -1.62, "r²SCAN": -1.54, "PBEsol": -1.54, "LDA": -1.64}, "e31_C_per_m2": {"r²SCAN+rVV10": -1.89, "r²SCAN": -2.29, "PBEsol": -1.84, "LDA": -1.43}, "e32_C_per_m2": {"r²SCAN+rVV10": -1.48, "r²SCAN": -1.54, "PBEsol": -1.43, "LDA": -1.35}, "e15_C_per_m2": {"r²SCAN+rVV10": -0.34, "r²SCAN": -0.43, "PBEsol": -0.34, "LDA": -0.23}, "e24_C_per_m2": {"r²SCAN+rVV10": 0.52, "r²SCAN": 0.49, "PBEsol": 0.56, "LDA": 0.61}, "d33f_pm_per_V": {"r²SCAN+rVV10": -4.32, "r²SCAN": -4.11, "PBEsol": -4.3, "LDA": -4.42}, "C11_C22_C33_GPa": {"r²SCAN+rVV10": [338, 387, 375], "r²SCAN": [305, 383, 376], "PBEsol": [324, 370, 360], "LDA": [369, 390, 373]}, "C23_C13_C12_GPa": {"r²SCAN+rVV10": [121, 100, 123], "r²SCAN": [119, 88, 109], "PBEsol": [118, 100, 120], "LDA": [128, 119, 141]}, "C44_C55_C66_GPa": {"r²SCAN+rVV10": [89, 79, 116], "r²SCAN": [87, 71, 110], "PBEsol": [83, 74, 109], "LDA": [88, 84, 119]}, "gap_eV": {"r²SCAN+rVV10": 3.82, "r²SCAN": 3.92, "PBEsol": 3.43, "LDA": 3.38, "HSE06": 4.94}, "lattice_constants_A": {"r²SCAN+rVV10": [5.297, 5.085, 5.042], "r²SCAN": [5.313, 5.096, 5.059], "PBEsol": [5.293, 5.083, 5.039], "LDA": [5.246, 5.042, 4.993]}, "what_explains_them_in_r²SCAN+rVV10": {"angles_deg": [89.7, 90.0, 90.0], "volume_per_cation_site_A3": 33.95, "density_g_per_cm3": 9.996, "by_element": {"Y": {"coordination": 6.3, "bond_A": 2.264, "bader_charge_e": 2.24, "mean_born_charge_e": 3.95, "shift_against_O_pm_per_MV_per_cm": 0.93, "shift_against_O_pm_per_percent_of_strain": -1.82}, "Hf": {"coordination": 6.6, "bond_A": 2.136, "bader_charge_e": 2.73, "mean_born_charge_e": 5.16, "shift_against_O_pm_per_MV_per_cm": 0.76, "shift_against_O_pm_per_percent_of_strain": -1.11}, "O": {"coordination": 3.4, "bond_A": 2.14, "bader_charge_e": -1.37, "mean_born_charge_e": -2.58}}, "mean_stress_in_the_plane_GPa": 4.5, "anions'_mean_polar_shift_A": 0.264, "vacancies'_and_guest_anions'_sites": [{"what": "anion vacancy", "bonded_sites": ["Hf", "Hf", "Y"], "nearest_dopant_A": 2.0}], "effective_polar_frequency_per_cm": 294, "ions'_part_of_the_permittivity_33": {"linear": 18.2, "between fields of ±1 MV/cm": 18.2}, "with_the_ions_clamped": {"e33_C_per_m2": 0.56, "C33_GPa": 433}, "ions'_part_of_e33_C_per_m2": {"linear": -2.17, "between strains of ±0.5%": -2.17}}}, "tetragonal (P4₂/nmc)": {"orientation": "It has its fourfold axis in the film's plane.", "mean_static_permittivity": {"r²SCAN+rVV10": 30.3, "r²SCAN": 28.0, "PBEsol": 29.4, "LDA": 32.1}, "static_permittivity_normal_to_the_film": {"r²SCAN+rVV10": 30.3, "r²SCAN": 28.2, "PBEsol": 29.4, "LDA": 33.9}, "static_permittivity's_principal_values": {"r²SCAN+rVV10": [17.1, 28.0, 45.9], "r²SCAN": [17.1, 27.5, 39.5], "PBEsol": [18.2, 28.8, 41.1], "LDA": [17.9, 28.6, 49.6]}, "mean_optical_permittivity": {"r²SCAN+rVV10": 4.58, "r²SCAN": 4.54, "PBEsol": 4.96, "LDA": 5.0}, "gap_eV": {"r²SCAN+rVV10": 4.76, "r²SCAN": 4.86, "PBEsol": 4.25, "LDA": 4.19, "HSE06": 5.92}, "lattice_constants_A": {"r²SCAN+rVV10": [5.297, 5.085, 5.092], "r²SCAN": [5.313, 5.096, 5.11], "PBEsol": [5.293, 5.083, 5.093], "LDA": [5.246, 5.042, 5.044]}, "share_of_Hf_and_Zr_with_eight_bonds_of_those_that_vacancies_allow": {"r²SCAN+rVV10": 0.19, "r²SCAN": 0.08, "PBEsol": 0.11, "LDA": 0.23}, "what_explains_them_in_r²SCAN+rVV10": {"angles_deg": [91.0, 86.4, 90.0], "volume_per_cation_site_A3": 34.21, "density_g_per_cm3": 9.921, "by_element": {"Y": {"coordination": 7.5, "bond_A": 2.321, "bader_charge_e": 2.26, "mean_born_charge_e": 3.95, "shift_against_O_pm_per_MV_per_cm": 0.73}, "Hf": {"coordination": 6.3, "bond_A": 2.119, "bader_charge_e": 2.73, "mean_born_charge_e": 5.15, "shift_against_O_pm_per_MV_per_cm": 1.14}, "O": {"coordination": 3.2, "bond_A": 2.128, "bader_charge_e": -1.37, "mean_born_charge_e": -2.58}}, "mean_stress_in_the_plane_GPa": 1.0, "anions'_mean_tetragonal_shift_along_a_b_c_A": [0.32, 0.01, 0.02], "vacancies'_and_guest_anions'_sites": [{"what": "anion vacancy", "bonded_sites": ["Hf", "Hf", "Hf", "Hf"], "nearest_dopant_A": 4.2}], "effective_polar_frequency_per_cm": 240, "ions'_part_of_the_permittivity_33": {"linear": 25.6, "between fields of ±1 MV/cm": 26.4}}}, "monoclinic (P2₁/c)": {"orientation": "It has its long axis (when stress-free) along the film's normal and its twofold axis in the film's plane.", "mean_static_permittivity": {"r²SCAN+rVV10": 17.7, "r²SCAN": 18.2, "PBEsol": 18.7, "LDA": 17.8}, "static_permittivity_normal_to_the_film": {"r²SCAN+rVV10": 14.9, "r²SCAN": 15.4, "PBEsol": 15.7, "LDA": 14.8}, "static_permittivity's_principal_values": {"r²SCAN+rVV10": [14.6, 19.2, 19.4], "r²SCAN": [15.1, 19.7, 19.9], "PBEsol": [15.4, 20.2, 20.5], "LDA": [14.6, 19.1, 19.7]}, "mean_optical_permittivity": {"r²SCAN+rVV10": 4.54, "r²SCAN": 4.51, "PBEsol": 4.9, "LDA": 4.93}, "gap_eV": {"r²SCAN+rVV10": 4.04, "r²SCAN": 4.13, "PBEsol": 3.63, "LDA": 3.55, "HSE06": 5.16}, "lattice_constants_A": {"r²SCAN+rVV10": [5.297, 5.085, 5.226], "r²SCAN": [5.313, 5.096, 5.257], "PBEsol": [5.293, 5.083, 5.239], "LDA": [5.246, 5.042, 5.19]}, "what_explains_them_in_r²SCAN+rVV10": {"angles_deg": [98.9, 90.0, 90.0], "volume_per_cation_site_A3": 34.76, "density_g_per_cm3": 9.763, "by_element": {"Y": {"coordination": 6.3, "bond_A": 2.244, "bader_charge_e": 2.23, "mean_born_charge_e": 3.91, "shift_against_O_pm_per_MV_per_cm": 0.47}, "Hf": {"coordination": 6.7, "bond_A": 2.132, "bader_charge_e": 2.72, "mean_born_charge_e": 5.1, "shift_against_O_pm_per_MV_per_cm": 0.43}, "O": {"coordination": 3.4, "bond_A": 2.137, "bader_charge_e": -1.37, "mean_born_charge_e": -2.55}}, "mean_stress_in_the_plane_GPa": 3.3, "vacancies'_and_guest_anions'_sites": [{"what": "anion vacancy", "bonded_sites": ["Hf", "Hf", "Y"], "nearest_dopant_A": 2.1}], "effective_polar_frequency_per_cm": 333, "ions'_part_of_the_permittivity_33": {"linear": 10.6, "between fields of ±1 MV/cm": 10.6}}}}, "changes": {"from": "HfO2 with Y on 6.25% of the cation sites and compensating vacancies on 1.56% of the O sites, as a (001) film at 0% biaxial strain", "the polar phase's static permittivity normal to the film": {"r²SCAN+rVV10": 0.8, "r²SCAN": 1.0, "PBEsol": 0.8, "LDA": 0.5, "methods_agree_on_the_sign": "yes"}, "the polar phase's e33, in C/m²": {"r²SCAN+rVV10": -0.28, "r²SCAN": -0.33, "PBEsol": -0.28, "LDA": -0.24, "methods_agree_on_the_sign": "yes"}, "the polar phase's d33 with its plane clamped, in pm/V": {"r²SCAN+rVV10": -0.9, "r²SCAN": -1.03, "PBEsol": -0.95, "LDA": -0.83, "methods_agree_on_the_sign": "yes"}, "the tetragonal phase's static permittivity normal to the film, with its fourfold axis in the film's plane": {"r²SCAN+rVV10": -17.7, "r²SCAN": -4.9, "PBEsol": -2.7, "LDA": -3.1, "methods_agree_on_the_sign": "yes", "note": "In at least one method the other case's tetragonal cell is far from its pure phase."}, "the monoclinic phase's static permittivity normal to the film, with its long axis (when stress-free) along the film's normal and its twofold axis in the film's plane": {"r²SCAN+rVV10": 0.2, "r²SCAN": 0.3, "PBEsol": 0.4, "LDA": 0.2, "methods_agree_on_the_sign": "too close to tell"}}, "r²SCAN+rVV10_structure_of_the_polar_phase": {"cell_A": [[10.594, 0.0, 0.0], [0.0, 10.169, 0.0], [0.005, 0.05, 10.085]], "fractional_positions": {"Y": "0.9884 0.9957 0.9975; 0.7660 0.4857 0.7433", "Hf": "0.9847 0.9912 0.5013; 0.0180 0.7549 0.7494; 0.0188 0.7575 0.2494; 0.9846 0.4911 0.9995; 0.9842 0.4917 0.4968; 0.0157 0.2579 0.7503; 0.0171 0.2605 0.2506; 0.7666 0.9884 0.7463; 0.7679 0.9957 0.2546; 0.7403 0.7690 0.0195; 0.7355 0.7594 0.4981; 0.7660 0.4918 0.2492; 0.7339 0.2571 0.0011; 0.7337 0.2552 0.4976; 0.4837 0.9921 0.9979; 0.4826 0.9943 0.4970; 0.4985 0.7642 0.7421; 0.5147 0.7582 0.2492; 0.4858 0.4905 0.0037; 0.4868 0.4881 0.5037; 0.5157 0.2549 0.7511; 0.5159 0.2584 0.2498; 0.2603 0.9929 0.7501; 0.2661 0.9922 0.2483; 0.2345 0.7559 0.9994; 0.2324 0.7574 0.4981; 0.2674 0.4882 0.7503; 0.2680 0.4918 0.2524; 0.2329 0.2613 0.0040; 0.2333 0.2571 0.4999", "O": "0.8554 0.8472 0.8730; 0.8852 0.8531 0.6257; 0.8666 0.8578 0.3782; 0.8791 0.8516 0.1339; 0.9332 0.5937 0.8238; 0.8241 0.5940 0.5572; 0.9355 0.5885 0.3136; 0.8128 0.5891 0.0621; 0.8723 0.3443 0.8786; 0.8869 0.3523 0.6209; 0.8636 0.3573 0.3746; 0.8852 0.3609 0.1274; 0.9293 0.0873 0.8014; 0.8125 0.0842 0.5638; 0.9341 0.0925 0.3221; 0.8117 0.0954 0.0796; 0.6129 0.8604 0.8766; 0.6301 0.8898 0.6263; 0.6129 0.8910 0.3766; 0.6335 0.9007 0.1283; 0.5825 0.6460 0.5954; 0.6842 0.6616 0.3197; 0.5728 0.6574 0.0718; 0.6122 0.3884 0.8775; 0.6293 0.3804 0.6200; 0.6158 0.3951 0.3735; 0.6352 0.3918 0.1261; 0.6784 0.1483 0.8269; 0.5666 0.1535 0.5725; 0.6798 0.1593 0.3223; 0.5623 0.1600 0.0708; 0.3610 0.8575 0.8721; 0.3799 0.8586 0.6199; 0.3634 0.8561 0.3719; 0.3888 0.8566 0.1216; 0.4461 0.5921 0.8262; 0.3260 0.5959 0.5770; 0.4355 0.5930 0.3273; 0.3215 0.5921 0.0750; 0.3657 0.3569 0.8762; 0.3849 0.3554 0.6266; 0.3671 0.3574 0.3779; 0.3839 0.3563 0.1277; 0.4326 0.0853 0.8179; 0.3160 0.0914 0.5713; 0.4328 0.0911 0.3204; 0.3178 0.0890 0.0684; 0.1192 0.8840 0.8689; 0.1344 0.8931 0.6219; 0.1144 0.8932 0.3748; 0.1422 0.8862 0.1283; 0.1876 0.6535 0.8211; 0.0712 0.6563 0.5712; 0.1836 0.6570 0.3232; 0.0663 0.6602 0.0691; 0.1175 0.3934 0.8761; 0.1371 0.3932 0.6264; 0.1168 0.3929 0.3759; 0.1369 0.4016 0.1270; 0.1793 0.1558 0.8270; 0.0677 0.1592 0.5696; 0.1850 0.1592 0.3214; 0.0717 0.1721 0.0776"}}, "notes_on_the_results": {"doubts": ["In every method the tetragonal cell has distorted with the cell's own period, and only 8 to 23% of the Hf and Zr that could have eight bonds keep them. That can halve its permittivity."]}, "run_times": ["one phase's search with PET-MAD, and its r²SCAN+rVV10 relaxations in our DFT code, 3 runs (95 atoms): 756 to 1,658 s each on 4 vCPUs (AMD EPYC).", "one phase's search with PET-MAD, and its r²SCAN+rVV10 relaxations in our DFT code, 3 runs (95 atoms): 1,033 to 1,772 s each on 8 vCPUs (AMD EPYC).", "one phase's r²SCAN+rVV10 relaxations in our DFT code as a clamped film, with starts and steps from PET-MAD, 3 runs (95 atoms): 209 to 1,137 s each on 8 vCPUs (Intel Xeon).", "r²SCAN+rVV10 relaxations and responses to fields and strains, for 3 phases, in our DFT code (95 atoms): 6,653 s on 16 vCPUs (Intel Xeon).", "the phases relaxed again in r²SCAN, in our DFT code, with steps from PET-MAD (95 atoms): 304 s on 8 vCPUs (Intel Xeon).", "r²SCAN relaxations and responses to fields and strains, for 3 phases, in our DFT code (95 atoms): 1,831 s on 16 vCPUs (AMD EPYC).", "the phases relaxed again in PBEsol, in our DFT code, with steps from PET-MAD (95 atoms): 440 s on 8 vCPUs (Intel Xeon).", "PBEsol relaxations and responses to fields and strains, for 3 phases, in our DFT code (95 atoms): 5,883 s on 16 vCPUs (Intel Xeon).", "the phases relaxed again in LDA, in our DFT code, with steps from PET-MAD (95 atoms): 244 s on 8 vCPUs (Intel Xeon).", "LDA relaxations and responses to fields and strains, for 3 phases, in our DFT code (95 atoms): 1,034 s on 16 vCPUs (AMD EPYC).", "HSE06 single points in our DFT code, with a search for lower electronic states (95 atoms): 1,240 s on 16 vCPUs (AMD EPYC)."]}